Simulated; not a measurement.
{"guest": "Ni", "face": "Rh(111)", "about": "Ni in place of Rh, from the face inwards. That bears on whether it gathers at the face of a growing film of Rh, or is buried in it. The face was cut from the crystal with a = 3.81 Å. In r²SCAN+rVV10 a thinner clean slab has a lower magnetic state, which isn't used.", "method": "Plane-wave PAW DFT in VASP 6.6.1, with its usual datasets at 450 eV. rev-vdW-DF2 made the structures, from the proposals of the learned potential PET-MAD. RPBE, BEEF-vdW and r²SCAN+rVV10 are single points on those, with all lengths scaled to each one's own lattice. The face is an ideal one, in a small cell with no other defect, and energies are electronic unless they say otherwise. The slab is Rh54, 10.9 Å thick with its lowest 18 atoms held, in a cell of 0.56 nm² by 24.5 Å. Its k-mesh is 3×3 for structures and 4×4 shifted for energies, which are extrapolated from a Gaussian smearing of 0.2 eV, and have a dipole correction. The slab's runs have no spin, and each state was tested for a magnet from one start in rev-vdW-DF2. Against rev-vdW-DF2's, lengths are +1.2% in RPBE, +1.2% in BEEF-vdW, -0.3% in r²SCAN+rVV10. The guest is counted from ferromagnetic solid Ni, and the atom that it replaces from solid Rh.", "search": "One Rh atom was replaced in each of 3 of its planes. At each site, PET-MAD relaxed 32 starts up to 1.5 Å off the site, and DFT the lowest one or two that stayed within 2.4 Å of it and left the other atoms on theirs. Any structure in which whole planes of the film had slid was set aside, even if lower, since these values are for the unfaulted film. The guest may be lower between the atoms, on top of the face, or where a neighbour has filled the site, none of which is sought here, and nor is any barrier.", "known_errors": ["Our check against measurements, mostly quoted ones, had only lone atoms in pure metals, with no halogen and only two on a lattice site. It added the interstitials' zero-point energies. For the deepest H's energy against the enthalpy of solution in the bulk, in 14 cases (H), rev-vdW-DF2 was off by a mean 0.11 eV (24% of their mean size), and by 21% in the changes between them, which met our mark. The first figure is 42% in RPBE, 52% in BEEF-vdW and 23% in r²SCAN+rVV10. For the face's state against the deepest, beside the enthalpy of segregation, in 15 cases (C, S, Si and H), rev-vdW-DF2 was off by a mean 0.29 eV (23% of their mean size), and by 56% in the changes between them, which missed our mark. The first figure is 25% in RPBE, 25% in BEEF-vdW and 30% in r²SCAN+rVV10. Those on a lattice site were off by 0.70 eV (50%) and 0.75 eV (79%), against measurements that we had marked beforehand as weak.", "In random samples, the differences between a case's states and tops moved by a mean 0.01 eV (1% of their mean size) and at most 0.10 eV, in 174 cases, with two more k-points each way in rev-vdW-DF2. Lone atoms' formation energies then moved by a mean 0.01 eV (1% of their mean size) and at most 0.14 eV, in 171 cases. The Bader charges' grid wasn't tested.", "Our DFT code, a second code with its own datasets, differed on the energies between states and tops by a mean 0.02 eV (1% of their mean size) and at most 0.14 eV, in 122 cases, and in r²SCAN+rVV10 by a mean 0.02 eV (1% of their mean size) and at most 0.15 eV, in 122 cases. It didn't repeat the formation energies.", "On lattice sites, a larger slab moved those differences in rev-vdW-DF2 by a mean 0.11 eV (13% of their mean size) and at most 0.53 eV, in 18 cases, and the formation energies by a mean 0.09 eV (5% of their mean size) and at most 0.59 eV, in 20 cases.", "Between the atoms, a larger slab moved those differences in rev-vdW-DF2 by a mean 0.08 eV (4% of their mean size) and at most 0.37 eV, in 9 cases, and the formation energies by a mean 0.05 eV (4% of their mean size) and at most 0.20 eV, in 9 cases.", "With three times the starts, on the same potential, 1 of 119 states and 1 of 15 tops were new or over 0.05 eV lower."], "sites": [{"site_under_the_outermost_atoms_Å": 0.0, "the_guest_lies": "in the site", "formation_energy_eV": {"rev-vdW-DF2": 0.07, "RPBE": 0.08, "BEEF-vdW": 0.08, "r²SCAN+rVV10": 0.18, "range": "0.11 eV, 107% of their mean size", "signs": "agree"}, "energy_over_that_at_4.3_Å_eV": {"rev-vdW-DF2": -0.21, "RPBE": -0.16, "BEEF-vdW": -0.19, "r²SCAN+rVV10": -0.18, "range": "0.05 eV, 27% of their mean size", "signs": "agree"}, "in_rev-vdW-DF2": {"move_off_the_site_Å": 0.07, "height_over_the_clean_face's_outermost_atoms_Å": -0.07, "nearest_neighbours_Å": {"Rh": [2.59, 2.59, 2.59, 2.68, 2.68, 2.68, 2.68, 2.68, 2.68]}, "bader_charge_e": 0.13, "largest_move_of_a_film_atom_Å": 0.01, "it_and_its_neighbours_Å": "Ni 0.00 0.00 -0.07; Rh -1.34 0.77 -2.16; Rh 1.34 0.77 -2.16; Rh 0.00 -1.54 -2.16; Rh 1.34 2.32 -0.01; Rh 2.68 0.00 -0.01; Rh -1.34 2.32 -0.01; Rh 1.34 -2.32 -0.01; Rh -2.68 0.00 -0.01; Rh -1.34 -2.32 -0.01"}}, {"site_under_the_outermost_atoms_Å": 2.2, "the_guest_lies": "in the site", "formation_energy_eV": {"rev-vdW-DF2": 0.16, "RPBE": 0.13, "BEEF-vdW": 0.15, "r²SCAN+rVV10": 0.21, "range": "0.08 eV, 49% of their mean size", "signs": "agree"}, "energy_over_that_at_4.3_Å_eV": {"rev-vdW-DF2": -0.12, "RPBE": -0.12, "BEEF-vdW": -0.12, "r²SCAN+rVV10": -0.15, "range": "0.03 eV, 24% of their mean size", "signs": "agree"}, "in_rev-vdW-DF2": {"move_off_the_site_Å": 0.04, "height_over_the_clean_face's_outermost_atoms_Å": -2.2, "nearest_neighbours_Å": {"Rh": [2.64, 2.64, 2.64, 2.64, 2.64, 2.64, 2.68, 2.68, 2.68, 2.68, 2.68, 2.68]}, "bader_charge_e": 0.21, "largest_move_of_a_film_atom_Å": 0.06, "it_and_its_neighbours_Å": "Ni 0.00 0.00 -2.20; Rh -1.32 -0.76 -0.05; Rh 0.00 1.53 -0.05; Rh 1.32 -0.76 -0.05; Rh -1.34 0.77 -4.34; Rh 0.00 -1.55 -4.34; Rh 1.34 0.77 -4.34; Rh -1.34 -2.32 -2.16; Rh 1.34 -2.32 -2.17; Rh -2.68 0.00 -2.17; Rh 1.34 2.32 -2.17; Rh -1.34 2.32 -2.16; Rh 2.68 0.00 -2.16"}}, {"site_under_the_outermost_atoms_Å": 4.3, "the_guest_lies": "in the site", "formation_energy_eV": {"rev-vdW-DF2": 0.28, "RPBE": 0.25, "BEEF-vdW": 0.27, "r²SCAN+rVV10": 0.36, "range": "0.11 eV, 38% of their mean size", "signs": "agree"}, "in_rev-vdW-DF2": {"move_off_the_site_Å": 0.02, "height_over_the_clean_face's_outermost_atoms_Å": -4.36, "nearest_neighbours_Å": {"Rh": [2.66, 2.66, 2.66, 2.68, 2.68, 2.68, 2.68, 2.68, 2.68, 2.68, 2.68, 2.68]}, "bader_charge_e": 0.17, "largest_move_of_a_film_atom_Å": 0.03, "it_and_its_neighbours_Å": "Ni 0.00 0.00 -4.36; Rh -1.33 -0.77 -2.18; Rh 1.33 -0.77 -2.18; Rh 0.00 1.54 -2.18; Rh 1.34 0.77 -6.54; Rh 0.00 -1.55 -6.54; Rh -1.34 0.77 -6.54; Rh 2.68 0.00 -4.35; Rh 1.34 -2.32 -4.35; Rh 1.34 2.32 -4.35; Rh -1.34 -2.32 -4.35; Rh -1.34 2.32 -4.35; Rh -2.68 0.00 -4.35"}}], "run_times": ["rev-vdW-DF2 single points on a crystal at several volumes in VASP, 2 runs (1 atoms): 356 to 361 s each on 16 vCPUs (AMD EPYC).", "RPBE single points on a crystal at several volumes in VASP, 2 runs (1 atoms): 28 to 41 s each on 16 vCPUs (AMD EPYC, Intel Xeon).", "BEEF-vdW single points on a crystal at several volumes in VASP, 2 runs (1 atoms): 242 to 380 s each on 16 vCPUs (AMD EPYC, Intel Xeon).", "r²SCAN+rVV10 single points on a crystal at several volumes in VASP, 2 runs (1 atoms): 82 to 106 s each on 16 vCPUs (AMD EPYC).", "a search with the learned potential PET-MAD, 4 runs (54 atoms): 40 to 54 s each on 16 vCPUs (AMD EPYC).", "rev-vdW-DF2 relaxation of a slab in VASP, with the learned potential PET-MAD choosing the steps, 5 runs (54 atoms): 559 to 1,322 s each on 16 vCPUs (AMD EPYC, Intel Xeon).", "rev-vdW-DF2 single point on a slab in VASP, with Bader's charges by critic2, 4 runs (54 atoms): 748 to 1,159 s each on 16 vCPUs (AMD EPYC, Intel Xeon).", "RPBE, BEEF-vdW and r²SCAN+rVV10 single points on a slab in VASP, 4 runs (54 atoms): 2,144 to 4,327 s each on 16 vCPUs (AMD EPYC, Intel Xeon).", "rev-vdW-DF2 test for spin in VASP, 4 runs (54 atoms): 2,797 to 7,510 s each on 16 vCPUs (AMD EPYC, Intel Xeon)."]}